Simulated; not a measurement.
{"formula": "Ni4RhGa5", "space_group": "P4/mmm", "property": "Bader charges", "method": {"name": "r²SCAN, with Bader's analysis of the density", "program": "our DFT code", "known_error": "In our tests on over 100 crystals, our DFT code's and VASP's mean charges of an element differed by 0.01 e in the median, and by about 0.3 e at most, in perchlorates, where our DFT code's match a calculation with all the electrons."}, "notes": ["Sites are numbered by element in the order of the structure's list, and are given only where an element's atoms differ by 0.05 e or more.", "A Bader charge is not an oxidation state: in a salt it's usually smaller, and in an alloy it also counts how the atoms share the space.", "Our own script averages the atoms' charges, and gives any maximum of the density on a bond between two like atoms of a non-metal or metalloid to those atoms.", "Electrons between the atoms, as in an electride, count as an atom's unless the density has a maximum there."], "values": {"mean_charges_e": {"Ni": -0.34, "Rh": -0.68, "Ga": 0.41}, "charges_of_unlike_sites_e": {"Ga1": 0.35, "Ga2": 0.51, "Ga3": 0.34}, "mean_basin_volumes_Å3": {"Ni": 12.1, "Rh": 16.1, "Ga": 11.6}}, "structure": {"cell": {"a": 2.908, "c": 14.492}, "sites": [["Ni", "2g", 0, 0, 0.2062], ["Ni", "2g", 0, 0, 0.4023], ["Rh", "1a", 0, 0, 0], ["Ga", "1d", 0.5, 0.5, 0.5], ["Ga", "2h", 0.5, 0.5, 0.1091], ["Ga", "2h", 0.5, 0.5, 0.3045]], "relaxed_in": "r²SCAN", "starting_structure": "a calculated one from the Alexandria database"}, "ground_state": {"method": "r²SCAN", "program": "our DFT code", "energy_above_hull_meV_per_atom": 43, "magnetic_order": "none"}, "run_times": {"this_property": ["Our DFT code, r²SCAN single point with Bader charges (10 atoms, 864 k-points): 34 s on 4 vCPUs (Intel Xeon)."]}}